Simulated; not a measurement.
{"formula": "Y2RhSbO7", "space_group": "Imma", "property": "relaxed structure and formation energy", "method": {"name": "r²SCAN", "program": "dft", "known_error": "On oxides and halides in our tests, it missed measured formation enthalpies by 0.07 eV per atom and volumes by 1% on average. Its competing phases and elements may have used any of our builds. Put on one zero, their energies agreed within 0.13 meV per atom in nine of ten, but about one magnetic run in fifty ended in another state."}, "notes": ["A learned potential took the relaxation's first steps, and DFT finished it. No distortion of lower symmetry was looked for, except any that an order of spins or orbitals brings, so the crystal may be unstable against one.", "The values with spin–orbit coupling rest on a further run, with no atom moved. All the others leave it out.", "The hull is built from a list of measured and predicted phases of these elements, in the same method. Most of those were relaxed by a learned potential and then loosely by DFT, which in a few left the potential's cell as it was.", "In our tests the cohesive energies of 22 transition metals missed by 0.4 eV per atom on average, and a compound carries its elements' errors in proportion.", "A label such as Y1 counts that element's sites, in the structure's order.", "Our list of phases has no other structure of this formula, so none was compared.", "In our tests on compounds of Rh, Ir, Pd, Pt or Au with oxygen or a halogen, the gap in r²SCAN was typically 30 to 50% narrower than HSE06's, which may itself be too wide."], "structure": {"cell": {"a": 7.197, "b": 7.319, "c": 10.195}, "sites": [["Y", "4a", 0, 0, 0], ["Y", "4c", 0.25, 0.25, 0.25], ["Rh", "4d", 0.25, 0.25, 0.75], ["Sb", "4b", 0, 0, 0.5], ["O", "4e", 0, 0.25, 0.1286], ["O", "4e", 0, 0.25, 0.4232], ["O", "4e", 0, 0.25, 0.8486], ["O", "16j", 0.2056, 0.0332, 0.6261]], "relaxed_in": "r²SCAN", "before_relaxation": {"source": "a guess, made by putting other elements into another crystal's structure, and relaxing or resizing it with learned potentials", "space_group": "Imma", "cell": {"a": 7.217, "b": 7.309, "c": 10.212}, "sites": [["Y", "4a", 0, 0, 0], ["Y", "4c", 0.25, 0.25, 0.25], ["Rh", "4d", 0.25, 0.25, 0.75], ["Sb", "4b", 0, 0, 0.5], ["O", "4e", 0, 0.25, 0.129], ["O", "4e", 0, 0.25, 0.4221], ["O", "4e", 0, 0.25, 0.8475], ["O", "16j", 0.2057, 0.0339, 0.6259]]}}, "values": {"formation_energy_eV_per_atom": -2.559, "energy_above_hull_meV_per_atom": 0, "cohesive_energy_eV_per_atom": 5.84, "band_gap_eV": 1.36, "gap_is_direct": false, "least_direct_gap_eV": 1.72, "density_g_per_cm3": 6.36, "volume_Å3_per_atom": 12.21, "magnetic_order": "none", "formation_energy_with_spin_orbit_eV_per_atom": -2.557, "band_gap_with_spin_orbit_eV": 1.36, "least_direct_gap_with_spin_orbit_eV": 1.72, "dimensions_of_bonding": 3, "is_polar": false, "nearest_neighbours_Å": {"Sb–O": 1.98, "Rh–O": 2.05, "Y–O": 2.18}, "neighbours": {"Y1": "8 O (2 at 2.25, 2 at 2.39 and 4 at 2.49 Å) [distorted YO₈ cube]", "Y2": "8 O (2 at 2.18, 4 at 2.45 and 2 at 2.52 Å, the nearest two 180° apart)", "Rh": "6 O (4 at 2.05 and 2 at 2.06 Å) [RhO₆ octahedron, angles 79 to 101°]", "Sb": "6 O (4 at 1.98 and 2 at 1.99 Å) [SbO₆ octahedron, angles 82 to 98°]", "O1": "4 Y (2 at 2.18 and 2 at 2.25 Å)", "O2": "2 Sb at 1.99 Å (134° apart) and 2 Y at 2.52 Å", "O3": "2 Rh at 2.06 Å (122° apart) and 2 Y at 2.39 Å", "O4": "1 Sb at 1.98 Å, 1 Rh at 2.05 Å (Sb–O–Rh 128°) and 2 Y at 2.45 and 2.49 Å"}, "shortest_distances_of_other_pairs_Å": {"Y–Y": 3.6, "Y–Sb": 3.6, "Rh–Rh": 3.6, "Y–Rh": 3.62, "Rh–Sb": 3.62, "Sb–Sb": 3.66}, "lowest_mixture_of_other_formulas": [{"formula": "YSbO4", "space_group": "P-1", "share_of_atoms": 0.545, "formation_energy_eV_per_atom": -2.629, "structure_is_from": "the Materials Project"}, {"formula": "YRhO3", "space_group": "Pnma", "share_of_atoms": 0.455, "formation_energy_eV_per_atom": -2.443, "structure_is_from": "the Materials Project"}], "energy_above_that_mixture_meV_per_atom": -15}, "notes_on_the_results": {"notes": ["Through its 8 O, Y1 shares edges with 6 Y, 4 Rh and 2 Sb. Through its 8 O, Y2 shares edges with 6 Y, 2 Rh and 4 Sb. Through its 6 O, Rh shares edges with 6 Y, and corners with 2 Rh (Rh–O–Rh 122°) and 4 Sb. Through its 6 O, Sb shares edges with 6 Y, and corners with 4 Rh and 2 Sb (Sb–O–Sb 134°).", "The formation energy is relative to hcp Y (ferromagnetic in r²SCAN, unlike the real metal; the moments lower that metal by about 40 meV per Y atom), fcc Rh, rhombohedral Sb and O₂ molecules.", "The relaxed crystal is itself among the listed phases, one built by analogy with a form of Y₂FeSbO₇.", "No moments survive from a start with parallel spins.", "The band gap is indirect, from the zone-boundary point k = (0, 0, 1) to Γ. The least direct gap lies at the zone-boundary point k = (0, 0, 1). Here k is in the reciprocal axes of the conventional cell."]}, "run_times": {"relaxation_and_ground_state": ["The learned potential PET-MAD, first guess at the structure, which DFT may not use (22 atoms): 13 s on 4 vCPUs (AMD EPYC).", "r²SCAN single point, 3 runs (22 atoms): from 7 s (3×3×3 k-mesh) to 19 s (48 k-points, spin-polarised) on 4 vCPUs (AMD EPYC), summing to 44 s.", "r²SCAN relaxation (22 atoms, 48 k-points, 5 steps): 8 s on 16 vCPUs (AMD EPYC).", "r²SCAN single point with band energies (22 atoms, 48 k-points, bands at 54 k-points): 10 s on 16 vCPUs (AMD EPYC).", "r²SCAN single point with band energies (22 atoms, 48 k-points, bands at 8 k-points): 10 s on 4 vCPUs (AMD EPYC).", "r²SCAN+SOC single point with band energies (22 atoms, 3×3×3 k-mesh, bands at 10 k-points): 12 s on 16 vCPUs (AMD EPYC).", "Together these used 12 vCPU-minutes."]}}